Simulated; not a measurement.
{"formula": "C22H20Br2N4O6S2", "space_group": "P-1", "property": "refractive index and optical absorption", "method": {"name": "r²SCAN+rVV10 by independent particles, moved to HSE06's gap, without excitons, local fields, phonons or spin–orbit coupling", "program": "dft", "known_error": "In our tests on three crystals of molecules or rare-gas atoms the refractive index was 6 to 9% too high, partly because their relaxed cells are denser than the measured ones."}, "notes": ["Local fields, which are strong in a molecule or a molecular ion, would lower the index most along its bonds, and can halve the birefringence, though they hardly changed a carbonate's.", "The onsets rest on HSE06's gap, which is too narrow in such crystals, and leave out excitons, which lower a real edge and so take back much of that error, or reverse it. In our two tests, that gap lay 0.3 and 0.4 eV above the measured edge of absorption.", "Coordinates of k are in the reciprocal axes of the conventional cell.", "The remaining notes are on the crystal's structure and ground state.", "In a crystal of molecules, the gap in r²SCAN+rVV10 was typically 35 to 45% narrower than by G₀W₀ in our tests."], "structure": {"cell": {"a": 7.79, "b": 8.273, "c": 10.315, "alpha": 98.63, "beta": 97.07, "gamma": 113.65}, "sites": [["C", "2i", 0.043, 0.4978, 0.441], ["C", "2i", 0.077, 0.6321, 0.3665], ["C", "2i", 0.0948, 0.3589, 0.3957], ["C", "2i", 0.154, 0.6244, 0.2544], ["C", "2i", 0.1701, 0.3543, 0.2823], ["C", "2i", 0.2893, 0.8723, 0.856], ["C", "2i", 0.322, 0.9771, 0.7594], ["C", "2i", 0.3337, 0.725, 0.8462], ["C", "2i", 0.4108, 0.9379, 0.6575], ["C", "2i", 0.4164, 0.6845, 0.7414], ["C", "2i", 0.4595, 0.7933, 0.6487], ["H", "2i", 0.0422, 0.7451, 0.3928], ["H", "2i", 0.0776, 0.2501, 0.4467], ["H", "2i", 0.18, 0.7225, 0.1923], ["H", "2i", 0.2058, 0.2469, 0.2407], ["H", "2i", 0.2888, 0.3004, 0.9634], ["H", "2i", 0.3007, 0.6408, 0.9191], ["H", "2i", 0.4358, 0.0212, 0.5841], ["H", "2i", 0.4446, 0.5658, 0.7324], ["H", "2i", 0.4901, 0.382, 0.8887], ["H", "2i", 0.4738, 0.2367, 0.4323], ["O", "2i", 0.0377, 0.0695, 0.7501], ["O", "2i", 0.2678, 0.478, 0.1036], ["O", "2i", 0.3031, 0.2194, 0.636], ["N", "2i", 0.1993, 0.4858, 0.2121], ["N", "2i", 0.3444, 0.3098, 0.879], ["S", "2i", 0.2399, 0.1485, 0.7499], ["Br", "2i", 0.1774, 0.9201, 0.0015]], "relaxed_in": "r²SCAN+rVV10", "starting_structure": "a measured one from the Crystallography Open Database"}, "values": {"refractive_index_at_long_wavelengths": 1.85, "electronic_permittivity": 3.49, "refractive_index_at_589_nm": 1.95, "refractive_index_at_589_nm_by_polarisation": {"at 46° from a": 1.56, "at 10° from b": 1.91, "at 29° from c": 2.37}, "birefringence_at_long_wavelengths": 0.613, "birefringence_at_589_nm": 0.805, "abbe_number": 9.4, "onset_of_direct_absorption_at_1_per_μm_eV": 3.3, "onset_above_band_gap_eV": 0.03, "onset_of_direct_absorption_at_10_per_μm_eV": 3.3, "direct_absorption_at_589_nm_per_μm": 0, "efficiency_of_an_ideal_solar_cell_0.5_μm_thick_by_direct_absorption_percent": 1.1}, "ground_state": {"method": "r²SCAN+rVV10", "program": "dft", "energy_above_hull_meV_per_atom": 344, "magnetic_order": "none"}, "notes_on_the_results": {"notes": ["Every transition is moved up by 0.71 eV, which makes the least direct gap 3.30 eV, as in HSE06. The band gap in HSE06 is 3.27 eV, and without phonons nothing is absorbed between the two.", "The transition across r²SCAN+rVV10's least direct gap, at the zone-boundary point k = (0.5, 0, −0.5), is allowed: its Kane energy 2|p|²/m is 2.11 eV, as a mean over polarisations.", "Some polarisation reaches 1 per μm at 3.30 eV, but from 3.50 to 3.88 eV none does, and only at 4.33 eV do they all. The first polarisation lies at 27° from c and the last at 14° from a, 53° apart. In between, the strongest absorption falls back to 0.00 per μm, at 3.60 eV.", "Up to 10 eV, the mean ε₂, smoothed by 0.1 eV, has 5 peaks, of which the lowest in energy and the most prominent are 7.5 at 3.4 eV, 4.3 at 5.1 eV, 1.8 at 6.7 eV and 1.8 at 9.0 eV.", "The mean indices, the absorption, its onsets and the efficiency are from n and k averaged over the three principal polarisations, whose permittivities are the eigenvalues of the complex tensor. The electronic permittivity is the mean of those eigenvalues in the static limit, and so needn't be the mean index squared.", "At photon energies where a polarisation has a negative ε₁ and an ε₂ under 0.05, it reflects light and hardly absorbs it, so its k counts as zero in the absorption, the onsets and the efficiency. That holds for a uniform film, and for these smeared lines, which have no far tails. Lines with tails could absorb much of that light, and so could a film of very fine grains, unless all three ε₁ are negative. Counting that k would raise the efficiency from 1.1 to 2.0%.", "The remaining notes are on the crystal's structure and ground state.", "Its volume ends 6% smaller than in the measured structure from which it began. The calculation leaves out thermal and zero-point expansion."]}, "run_times": {"this_property": ["HSE06 single point with band energies (56 atoms, 18 k-points, bands at 7 k-points): 28 s on 32 vCPUs (Intel Xeon).", "r²SCAN+rVV10 single point with independent-particle optics (56 atoms, 40 k-points, 235 bands, k·p interpolation between the k-points): 70 s on 16 vCPUs (Intel Xeon).", "r²SCAN+rVV10 single point with independent-particle optics (56 atoms, 40 k-points, 1 k-point for the optics, 80 empty bands): 50 s on 16 vCPUs (Intel Xeon).", "Together these used 47 vCPU-minutes."]}}